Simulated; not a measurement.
{"formula": "SnS2", "space_group": "P-3m1", "property": "point defect", "of": {"defect": "P on S's site"}, "method": {"name": "r²SCAN+rVV10 supercell at one k-point, searched from several starting structures in PBEsol, corrected for its size, and set against HSE06's band edges", "program": "VASP 6.6.1, with our DFT code for the band edges and the permittivity, and pydefect 0.10.1 for the correction", "known_error": "Twenty-four acceptors' levels were 0.26 eV from measured ones on average, and mostly too deep; formation energies were 0.5 eV off for Schottky and Frenkel pairs, nearly all in halides, and a like calculation of neutral oxygen vacancies was 0.8 eV off."}, "notes": ["Charges from +3 to −1 were calculated, in a supercell of 54 atoms whose images lie 11.0 Å apart. There, at one mean-value k-point, away from Γ, VASP relaxed 14 defect structures with PBEsol, and then, with r²SCAN+rVV10, the best at each charge that the defect held. A relaxation stops, often at its first step in the second functional, once it is predicted to gain under 4 meV more in the first or 8 meV in the second, and that gain is counted. One that runs out of steps may have up to 50 meV left. The size correction (after Kumagai and Oba) uses a static permittivity of 5.6 to 17.0 by axis.", "The remaining notes are on the crystal's structure and ground state.", "The gap in r²SCAN+rVV10 is typically 20 to 30% too narrow, by our tests."], "caution": "Some of these results are doubtful; see the notes after them.", "structure": {"cell": {"a": 3.661, "c": 5.965}, "sites": [["Sn", "1a", 0, 0, 0], ["S", "2d", "1/3", "2/3", 0.2455]], "relaxed_in": "r²SCAN+rVV10", "starting_structure": "a measured one from the Crystallography Open Database"}, "values": {"host_band_gap_eV": 2.32, "stable_charges": [3, -1], "further_charges_may_be_stable": true, "transition_levels": [{"charges": "+3/-1", "above_valence_band_eV": 1.28, "below_conduction_band_eV": 1.04}], "formation_energy_with_fermi_level_at_valence_band_top_eV": {"+3": -2.08, "+2": -0.5, "+1": 0.55, "0": 1.86, "-1": 3.04}, "formation_energy_with_fermi_level_in_mid_gap_eV": null, "growth_for_these_energies": {"favours_the_defect": "most", "chemical_potentials_from_elements_at_0_K_eV": {"P": -0.06, "S": -0.52}, "in_equilibrium_with": ["solid Sn₂S₃ from the Materials Project", "solid Sn₂P₂S₆ from the Materials Project"]}, "capture_of_a_carrier": {"charge_before": -1, "captures": "hole", "zero_phonon_line_eV": 1.18, "relaxation_energy_eV": 0.38, "mean_phonon_energy_meV": 23, "huang_rhys_factor": 16.2, "classical_barrier_to_nonradiative_capture_eV": 0.42, "emission_peak_if_radiative_eV": 0.8, "emission_width_at_300_K_eV": 0.34}}, "ground_state": {"method": "r²SCAN+rVV10", "program": "our DFT code", "energy_above_hull_meV_per_atom": 0, "magnetic_order": "none"}, "notes_on_the_results": {"notes": ["Aligned by the mean electrostatic potential, HSE06's valence-band top lies 0.39 eV below r²SCAN+rVV10's, and its conduction-band bottom 0.19 eV above r²SCAN+rVV10's, whose gap is 1.74 eV with the supercell's settings. These values leave out spin–orbit coupling, which hardly changes the ground state's gap. Unless it is said below, a deep level stays put while those edges move, so its depth changes by that edge's shift.", "The level (+3/−1) takes more than one electron at once (negative U), and there the charge +2 lies 0.30 eV higher, +1 lies 0.07 eV higher and 0 lies 0.10 eV higher.", "At a charge of −1, it has 3 Sn at 2.55 Å, where S had 3 Sn at 2.57 Å. At a charge of +3, it has 2 S at 2.13 Å, where S had 3 Sn at 2.57 Å (of which 3 Sn are now 2.83 to 3.89 Å away), and lies 1.4 Å off the site.", "At a charge of +1 it or the atoms near it can rearrange, but the best such structure that was found misses being stable by 0.07 eV where it comes nearest: it has 1 S at 2.15 Å and 2 Sn at 2.67 Å, where S had 3 Sn at 2.57 Å (of which 1 Sn is now 3.51 Å away), and lies 0.8 Å off the site, and one S atom has moved 0.8 Å towards the defect's site.", "At a charge of −1 the defect can capture a hole from the valence-band top, which frees 1.18 eV. The atoms then move, by 2.5 amu^½ Å in mass-weighted distance, and give 0.38 eV to phonons, so the emission peaks at 0.80 eV. Of that relaxation, 0.13 eV is the correction for the cell's size, mostly for the ions' polarisation beyond it. The motion and its forces are only those within the cell. By the forces that set off that motion, the phonons' mean energy is 23 meV, and so the Huang–Rhys factor is 16. That makes the band 0.22 eV wide at half its height in the cold, and 0.34 eV at 300 K. The two states' parabolas cross 0.42 eV up, which is the classical barrier to capture without light. Any error in HSE06's gap passes into these energies. This capture is at the level (0/−1), 1.18 eV above the valence-band top and 1.14 eV below the conduction-band bottom. That isn't among the levels above, since the state at a charge of 0 misses being stable by 0.10 eV where it comes nearest. In that state, with one unpaired electron and 51% of the atoms' spin on one P, it has 3 Sn at 2.57 Å, where S had 3 Sn at 2.57 Å. Stiff modes rule the phonons' mean energy, so the Huang–Rhys factor is a lower bound. In our tests in GaN, this method's emission peaks were 0.15 to 0.9 eV too low.", "These numbers aren't settled, and are only for information. In mid-gap the formation energy came out at 1.40 eV.", "With the Fermi level less than 0.69 eV above the valence-band top its energy is below zero, so it would form until it had pushed the Fermi level back.", "No charge more positive than +3 was calculated, though it may reach one, so a level may be missing, and the formation energy too high. Only the nearest neighbours are listed, so longer bonds may be left out."]}, "run_times": {"this_property": ["Our DFT code, r²SCAN single point, 2 runs (3 atoms): 3 s (196 k-points) and 4 s (700 k-points) on 4 vCPUs.", "Our DFT code, r²SCAN single point with band energies, 4 runs (3 atoms): from 3 s (196 k-points, bands at 32 k-points) to 7 s (288 k-points, bands at 4 k-points) on 4 vCPUs, summing to 18 s.", "Our DFT code, HSE06 single point with band energies (3 atoms, 196 k-points, bands at 3 k-points): 13 s on 16 vCPUs (AMD EPYC).", "Our DFT code, r²SCAN DFPT Γ-point phonons, permittivity and Born charges with their ground state (3 atoms, 243 k-points, further k-points of its own for the field's response): 20 s on 4 vCPUs (AMD EPYC).", "pydefect, finite-size charge corrections, 16 runs: 2 to 4 s each on 4 vCPUs, summing to 42 s.", "Its runs, timed or not, include those on the perfect crystal, and any on an element, but not those behind its hull of competing phases."]}}